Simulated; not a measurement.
{"formula": "Te", "space_group": "R-3", "property": "point defect", "of": {"defect": "Br on Te's site"}, "method": {"name": "r²SCAN+rVV10 supercell at one k-point, searched from several starting structures in PBEsol, corrected for its size, and set against HSE06's band edges", "program": "VASP 6.6.1, with our DFT code for the band edges and the permittivity, and pydefect 0.10.1 for the correction"}, "notes": ["Charges from +1 to −1 were calculated, in a supercell of 48 atoms whose images lie 12.2 Å apart. There, at one mean-value k-point, away from Γ, VASP relaxed eleven defect structures with PBEsol, and then, with r²SCAN+rVV10, the best at each charge that the defect held. A relaxation stops, often at its first step in the second functional, once it is predicted to gain under 4 meV more in the first or 8 meV in the second, and that gain is counted. One that runs out of steps may have up to 50 meV left. The size correction (after Kumagai and Oba) uses a static permittivity of 20 to 68 by axis.", "Br₂ is taken as no richer than at 1000 K and 1 bar, and all else is at 0 K.", "Only the nearest neighbours are listed, so longer bonds may be left out.", "The remaining notes are on the crystal's structure and ground state.", "Without spin–orbit coupling, a narrow gap in r²SCAN+rVV10 of a compound of Sb, Te, Hg or Tl can be too wide as well as too narrow."], "caution": "Some of these results are doubtful; see the notes after them.", "values": {"host_band_gap_eV": 0.89, "stable_charges": [1, -1], "further_charges_may_be_stable": true, "transition_levels": [{"charges": "+1/-1", "above_valence_band_eV": 0.44, "below_conduction_band_eV": 0.45}], "formation_energy_with_fermi_level_at_valence_band_top_eV": {"+1": 0.67, "-1": 1.55}, "formation_energy_with_fermi_level_in_mid_gap_eV": 1.1, "growth_for_these_energies": {"favours_the_defect": "most", "chemical_potentials_from_elements_at_0_K_eV": {"Br": -1.08, "Te": 0.0}, "in_equilibrium_with": ["the phases into which the crystal would decompose, in its place", "Br₂ gas at 1000 K and 1 bar", "elemental Te"]}}, "structure": {"cell": {"a": 12.228, "c": 4.813}, "sites": [["Te", "18f", 0.0377, 0.2191, 0.1476]], "relaxed_in": "r²SCAN+rVV10", "starting_structure": "a calculated one from the Alexandria database"}, "ground_state": {"method": "r²SCAN+rVV10", "program": "our DFT code", "energy_above_hull_meV_per_atom": 27, "magnetic_order": "none"}, "notes_on_the_results": {"notes": ["Aligned by the mean electrostatic potential, HSE06's valence-band top lies 0.19 eV below r²SCAN+rVV10's, and its conduction-band bottom 0.13 eV above r²SCAN+rVV10's, whose gap is 0.58 eV with the supercell's settings. These values leave out spin–orbit coupling, which narrows the ground state's gap by 0.02 eV. Unless it is said below, a deep level stays put while those edges move, so its depth changes by that edge's shift.", "The level (+1/−1) is where those two charges cross, but the charge 0 may be stable between them, since not every starting structure settled in the search for a distortion that traps its hole. The charge of +1 may not be stable at all, since the state at a charge of 0 may lie lower.", "At a charge of +1, it has 3 Te at 2.79 to 3.66 Å, where Te had 5 Te at 2.86 to 3.48 Å (of which 2 Te are now 3.52 to 3.57 Å away), and lies 0.4 Å off the site. At a charge of −1, it has 2 Te at 2.76 to 3.26 Å, where Te had 5 Te at 2.86 to 3.48 Å (of which 3 Te are now 3.55 to 3.98 Å away), and lies 0.6 Å off the site.", "These energies put the crystal 24 meV per atom above its competing phases of other formulas, which is within the functional's error, so it is taken as level with them, which narrows the chemical potentials' range or fixes them.", "Not every starting structure settled in the search for a distortion that traps a hole at a charge of −1, so a lower state at a charge of 0 may have been missed.", "These further numbers aren't settled. A state at a charge of 0 isn't counted, since a carrier might trap itself more deeply. If it is counted, then by r²SCAN+rVV10's own states, at +1, 0 and −1, the metastable (0/−1) lies 0.40 eV above the valence-band top.", "The remaining notes are on the crystal's structure and ground state.", "The crystal lies 27 meV per atom above another structure of this formula, a measured one (COD 9008580) in space group P3_221, whose strongest bonds, judged by their lengths, form chains."], "on_the_method": {"known_error": "Twenty donors' levels were 0.15 eV from measured ones on average, but the seven deeper than 0.1 eV were 0.4 off and the worst 1.4; formation energies were 0.5 eV off for Schottky and Frenkel pairs, nearly all in halides, and a like calculation of neutral oxygen vacancies was 0.8 eV off."}}, "run_times": {"this_property": ["Our DFT code, r²SCAN single point, 2 runs (6 atoms): 6 s (54 k-points) and 9 s (200 k-points) on 4 vCPUs (AMD EPYC).", "Our DFT code, r²SCAN single point with band energies, 6 runs (6 atoms, 112 k-points): from 7 s (bands at 23 k-points) to 18 s (bands at 135 k-points) on 4 vCPUs (AMD EPYC), summing to 63 s.", "Our DFT code, HSE06 single point with band energies (6 atoms, 112 k-points, bands at 12 k-points): 2.9 min on 16 vCPUs (AMD EPYC).", "Our DFT code, r²SCAN single point with band energies (6 atoms, 112 k-points, bands at 4 k-points): 7 s on 4 vCPUs (AMD EPYC).", "Our DFT code, r²SCAN DFPT Γ-point phonons, permittivity and Born charges with their ground state (6 atoms, 200 k-points, 2,048-point k-mesh for the density and further k-points of its own for the field's response): 2.1 min on 16 vCPUs (AMD EPYC).", "pydefect, finite-size charge corrections, 10 runs: 2 to 3 s each on 4 vCPUs (Intel Xeon), summing to 22 s.", "Its runs, timed or not, include those on the perfect crystal, and any on an element, but not those behind its hull of competing phases."]}}